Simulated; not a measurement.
{"material": "amorphous In₃₅Zn₂₆W₂₀Sn₁₉ oxide", "nominal_atomic_percent": {"In": 12.66, "O": 63.83, "Sn": 6.87, "W": 7.23, "Zn": 9.4}, "how_its_cells_were_made": "The learned potential PET-MAD-S 1.6 cooled 6 melts of about 100 atoms (starting temperature 2800 to 4100 K) at 62 to 89 K/ps, with its pressure corrected to DFT's, to 45% of their starting temperature, and then to 300 K in a few ps. VASP, in r²SCAN+rVV10 without spin, then relaxed each glass's atoms and volume at 0 K. Springs kept the hot anions from pairing. So fast a quench leaves more disorder than a real glass has, and the composition may really crystallise or unmix.", "cells": 6, "density": {"method": "The volume that VASP's r²SCAN+rVV10 gave after the learned potential's quench.", "known_error": "It was 4% from the measured density (root mean square) in 45 oxide glasses and dense films.", "g_per_cm3": 6.75}, "thermal_conductivity": {"method": "Calculated by the harmonic theory of Allen and Feldman, in r²SCAN+rVV10 without spin, by our plane-wave PAW DFT code. That relaxed each cell's atoms again at its volume, to 0.003 eV/Å, and found its force constants by perturbation theory, at 500 eV and Γ. They were interpolated to 4×4×4 wavevectors, with the long-ranged forces of the Born charges. A mode's diffusivity sums its couplings to the others by the heat flux, and we gave that sum's delta function a Gaussian's standard deviation of 0.96 to 1.1 meV, which is four spacings of the lower half of the modes. The modes have Bose–Einstein statistics, and the structure is frozen at every temperature. Anharmonicity, the long free paths of sound waves, any electrons' heat and a film's interfaces are left out.", "known_error": "It usually reads low, and it failed its check on films. For about 55 bulk oxide glasses at room temperature, it gave a median 0.8 of the measured value, and 0.65 to 1.1 for eight in ten. About a quarter of those were measured as diffusivities, which we multiplied by our own heat capacities. For 19 oxide and nitride films the median was 0.8 too, but that range was 0.5 to 1.6, and it predicted the changes between one laboratory's films no better than assuming none. In–Zn and In–Ga–Zn oxides read 0.45 to 0.75, and no oxide of Hf or Zr could be checked. Other temperatures are nearly unchecked, and the cold values can be much lower still, as Si₃N₄'s was at 100 K.", "numerical_tests": "In tests on three to fourteen oxide cells each, other k-points, a higher cutoff or HSE06 moved the value at 300 K by under 2%. Twice the atoms moved Al₂O₃'s by 2%, and SiO₂'s by −1 ± 8%. VASP's force constants, with our own sum, agreed within 3% in two cells.", "cautions": ["Some of these results are doubtful; see the notes after them."], "at_300_k_w_per_m_k": 0.696, "its_standard_error_over_the_cells": 0.02, "by_cell_at_300_k_w_per_m_k": {"1": 0.739, "2": 0.661, "3": 0.693, "4": 0.689, "5": 0.645, "6": 0.747}, "thermal_diffusivity_at_300_k_mm2_per_s": 0.282, "by_temperature_w_per_m_k": {"100 K": 0.4, "150 K": 0.518, "200 K": 0.599, "250 K": 0.656, "300 K": 0.696, "400 K": 0.745, "500 K": 0.772, "600 K": 0.789}, "notes_on_the_results": {"cautions": ["In cell 4, some interpolated modes away from Γ are imaginary, and are left out."]}}, "minimum_thermal_conductivity": {"method": "Cahill and Pohl's formula, for comparison, with the speeds of sound from Voigt's averages of VASP's r²SCAN+rVV10 elastic constants. For those a learned potential proposed how the ions follow a strain.", "known_error": "For about 75 oxides and nitrides, the value at 300 K was a median 1.0 times the measured one, and 0.7 to 1.6 for eight in ten. Such cells' Young's moduli average about a fifth under the measured ones, so the speeds are probably a tenth low.", "longitudinal_and_transverse_speeds_km_per_s": [4.51, 2.26], "at_300_k_w_per_m_k": 0.83, "at_high_temperature_w_per_m_k": 0.91}, "thermodynamics": {"method": "Our harmonic sums over the same r²SCAN+rVV10 modes of our DFT code, at constant volume.", "known_error": "They weren't checked against measurements. They leave out anharmonicity, expansion, the glass transition and the configurational entropy.", "heat_capacity_j_per_g_k": {"100 K": 0.167, "150 K": 0.24, "200 K": 0.295, "250 K": 0.335, "300 K": 0.365, "400 K": 0.404, "500 K": 0.426, "600 K": 0.44}, "vibrational_entropy_at_300_k_j_per_k_and_mole_of_atoms": 21.8, "zero_point_energy_mev_per_atom": 65.8}, "vibrations": {"method": "Our sums over the same harmonic r²SCAN+rVV10 modes and Allen–Feldman diffusivities of our DFT code, with the cells pooled. A participation ratio is 1 where all atoms share a mode's energy equally.", "known_error": "They weren't checked against measurements. In four cells of various glasses, VASP's wavenumbers agreed within about 5 cm⁻¹ (root mean square). So small a cell describes the lowest band poorly, and overstates a localised mode's participation ratio.", "columns": ["per cent of the modes", "their mean diffusivity in mm²/s", "per cent of the conductivity at 300 K", "their mean participation ratio at Γ", "per cent of the infrared intensity at Γ, by the Born charges of every cell"], "by_wavenumber_per_cm": {"0 to 100": [12.1, 0.471, 26.2, 0.26, 1.7], "100 to 200": [21.0, 0.339, 31.5, 0.35, 6.3], "200 to 300": [16.0, 0.243, 16.0, 0.37, 11.6], "300 to 400": [12.6, 0.189, 8.8, 0.27, 16.4], "400 to 500": [11.8, 0.208, 7.8, 0.23, 20.5], "500 to 600": [9.7, 0.197, 5.1, 0.19, 14.0], "600 to 700": [7.7, 0.186, 3.2, 0.14, 11.1], "700 to 800": [4.0, 0.132, 0.9, 0.09, 7.7], "800 to 900": [2.7, 0.134, 0.5, 0.06, 7.4], "900 to 1000": [2.1, 0.037, 0.1, 0.04, 3.0], "1000 to 1100": [0.2, 0.008, 0.0, 0.02, 0.2]}}, "dielectric_response": {"method": "Perturbation theory in r²SCAN+rVV10 by our DFT code, on a shifted 2×2×2 mesh, with the ions' part from the harmonic modes at Γ. One soft mode can dominate that part in a cell, so these are medians over every cell.", "known_error": "These weren't themselves checked against measurements. In 356 oxide cells both constants were a median 2% above those of a method in VASP, whose static constant erred by about 25% against measured oxides. That one was 1.6 to 1.8 times too high for five of nine films with much La or Zr, and only 0.4 to 0.6 of the four highest measured constants, those of Nb₂O₅, SrTa₂O₆, LaLuO₃ and a bismuth borate.", "electronic_dielectric_constant": 4.28, "static_dielectric_constant": 17.3, "mean_born_charges_e": {"In": 3.44, "O": -2.08, "Sn": 4.11, "W": 5.42, "Zn": 2.27}}, "run_times": ["r²SCAN+rVV10 relaxation, perturbation theory with a field and Allen–Feldman sums in our DFT code, 6 runs (97 to 104 atoms): 495 to 938 s each on 16 vCPUs (AMD EPYC)."]}